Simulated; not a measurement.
{"formula": "Sr2CuGaO3S", "space_group": "P4/nmm", "property": "lattice thermal conductivity", "of": {"temperature_K": 600}, "method": {"name": "the phonons' Boltzmann equation with three-phonon, four-phonon and isotope scattering, and wave-like tunnelling between branches, on forces from r²SCAN", "program": "The DFT code, phono3py 4.13 and FourPhonon 1.3, with our own scripts for the force constants", "known_error": "In our tests near 300 K, some in PBEsol, crystals that were too anharmonic for this method or had imaginary modes came out at 0.3 to 4 times the measured value."}, "notes": ["The crystal is taken as perfectly ordered, and any mixing of its elements on one kind of site, as in a solid solution, would usually lower the conductivity, and greatly if their masses differ widely.", "An element's sites are numbered in the order in which the structure lists them.", "Wavevectors q are in the reciprocal axes of the conventional cell.", "The remaining notes are on the crystal's structure and ground state.", "r²SCAN puts Cu's and Ag's filled d levels too high, so such a compound's gap is typically 0.8 to 1.5 eV too narrow, and can close."], "caution": "Some of these results are doubtful; see the notes after them.", "structure": {"origin_choice": 2, "cell": {"a": 3.858, "c": 15.749}, "sites": [["Sr", "2c", 0.25, 0.25, 0.1843], ["Sr", "2c", 0.25, 0.25, 0.4133], ["Cu", "2a", 0.75, 0.25, 0], ["Ga", "2c", 0.25, 0.25, 0.6884], ["O", "2c", 0.25, 0.25, 0.5693], ["O", "4f", 0.75, 0.25, 0.2884], ["S", "2c", 0.25, 0.25, 0.9099]], "relaxed_in": "r²SCAN", "starting_structure": "a calculated one from the Materials Project"}, "values": {"conductivity_W_per_m_K": null}, "ground_state": {"method": "r²SCAN", "program": "dft", "energy_above_hull_meV_per_atom": 15, "magnetic_order": "none"}, "notes_on_the_results": {"notes": ["The conductivity isn't settled, since at 600 K the calculated widths of its phonons are on average 11.8% of their frequencies, and we trust this perturbation theory only up to 8%. Without four-phonon scattering, whose calculated rates are unsure once they are so high, the mean width would be 6.6%. The fitted force constants give no imaginary phonon.", "The solution itself came to 1.56 W/(m K), as a mean over directions. That and the figures below may be far off, and count as no values. In our tests, crystals that were too anharmonic mostly came out at 0.4 to 0.9 times their measured conductivities, but CuI at 4 times. The force constants were fitted to the forces in 68 randomly displaced supercells, with Born charges found by perturbation theory with r²SCAN.", "By direction, the solution came to 1.89 W/(m K) in the plane of a and b, and 0.90 along c.", "The heat capacity is 2.72 MJ/(m³ K). In displacements as large as classical thermal motion's, the cubic forces are 25% of the harmonic ones. The strongest bonds set that figure, which says little of a loosely held atom. Over all the modes, most of which carry little heat, the phonons' widths are on average 11.8% of their frequencies, and would be 6.6% without four-phonon scattering. Four-phonon collisions make 23% of the scattering of those that carry the heat.", "Half of the heat is carried by phonons below 83 cm⁻¹, and nine tenths below 423, in a spectrum that reaches 689. Half is carried by free paths of over 2.0 nm, in modes that hold 2.4% of the heat capacity. Half is carried by phonons that are faster than 2.7 km/s, and half by those that live longer than 1.0 ps. These medians follow whichever modes still carry the heat, so more scattering can raise them. Those figures are of the mean over directions. In the worst one, half of the heat is carried by modes that hold 0.05% of the heat capacity, and the carriers' velocities have a median component that way of 2.8 km/s, and their lifetimes a median of 11 ps. In the best, those are 2.2%, 2.1 km/s and 0.86 ps.", "By frequency, in steps of 50 cm⁻¹ from zero, the shares of the heat are 37, 15, 12, 5, 5, 4, 5, 5, 4 and 4%, with 4% above 500. By branch, counted from the lowest at each wavevector, the first 6 carry 14, 16, 12, 2, 4 and 1%, and the other 42 together 50%.", "These are the 8 modes with the largest shares of the heat on this mesh of 507 wavevectors, each with its number of equivalent wavevectors, its frequency, speed and lifetime, and their joint share: branch 3 at q = (1/13, 0, 0), ×4, 37 cm⁻¹, 5.4 km/s, 7.9 ps, 5.2%; branch 3 at q = (0, 0, 1/3), ×2, 36 cm⁻¹, 4.8 km/s, 13 ps, 3.9%; branch 2 at q = (1/13, 0, 0), ×4, 25 cm⁻¹, 3.5 km/s, 13 ps, 3.7%; branch 1 at q = (1/13, 0, 0), ×4, 22 cm⁻¹, 3.3 km/s, 14 ps, 3.4%; branch 1 at q = (1/13, 0, 1/3), ×8, 28 cm⁻¹, 2.6 km/s, 12 ps, 3.2%; branch 2 at q = (1/13, 0, 1/3), ×8, 33 cm⁻¹, 3.1 km/s, 5.5 ps, 2.2%; branch 5 at q = (1/13, 0, 1/3), ×8, 53 cm⁻¹, 4.4 km/s, 2.6 ps, 2.1%; branch 2 at q = (1/13, 1/13, 0), ×4, 31 cm⁻¹, 3.2 km/s, 9.7 ps, 2.0%. The modes nearest Γ also stand for the longer waves that the mesh misses, so their shares, and those of the lowest frequencies, depend on the mesh. The four-phonon rates are sampled at random, so the lifetime and share of a mode that is scattered mostly that way can be far off.", "It would be 32% higher without four-phonon scattering, the same with one isotope of each element, and 1% lower by relaxation times, which treat every collision as resisting the flow. Tunnelling between modes gives 30% of it, or 0.46 W/(m K), which is left out of the shares of the heat above. Our own correction for the longest sound waves, which phono3py's mesh samples poorly, gives 9% of the conductivity. In grains of 100 nm, whose walls scatter every phonon, it is 1.43 W/(m K), or 92% as much. Of the heat in those grains, tunnelling aside, half is carried below 111 cm⁻¹ and nine tenths below 437, and the lowest three branches carry 36%. With the bulk crystal's tunnelling, the conductivity within such a grain is 1.76 W/(m K) along a, 1.76 along b and 0.77 along c. Tunnelling isn't calculated again for the mean values without four-phonon scattering, with one isotope of each element and in grains, but is held at 0.46 W/(m K).", "By the fitted force constants, the lowest optical mode at Γ is 59 cm⁻¹, moving the atoms mostly perpendicular to c, with 68% of its kinetic energy on Cu and 18% on Sr (18% on Sr2); and the lowest mode of the waves that double the cell, at Z, is 32 cm⁻¹, moving the atoms mostly perpendicular to c, with 57% of its kinetic energy on Sr (37% on Sr2 and 20% on Sr1), 24% on Ga and 16% on O. Under 40 cm⁻¹ the fit can be off by tens of cm⁻¹, and can hide a weak instability.", "At 600 K its phonons are strongly damped. Heat then also shifts their frequencies, which is left out, and can change the value by a third or more.", "A separate calculation of its harmonic spectrum, by frozen waves, found no imaginary mode at its own wavevectors."]}, "run_times": {"this_property": ["Drawing of randomly displaced supercells: 2 s on 4 vCPUs (AMD EPYC).", "r²SCAN single point, 60 runs: from 12 s (80 atoms, 4 k-points) to 49 s (80 atoms, 18 k-points) on 16 vCPUs (AMD EPYC), summing to 19 min.", "r²SCAN single point, 12 runs (48 atoms, 6 k-points): 20 to 29 s each on 4 vCPUs (AMD EPYC), summing to 5.0 min.", "r²SCAN DFPT permittivity and Born charges with their ground state (16 atoms, 98 k-points, further k-points of its own for the field's response): 48 s on 16 vCPUs (AMD EPYC).", "phono3py and FourPhonon, phonon Boltzmann transport with three-phonon scattering and randomly sampled four-phonon processes, after a fit of force constants to given forces (16 atoms, 507 three-phonon q-points): 4.3 min on 16 vCPUs (AMD EPYC).", "Together these used 6.8 vCPU-hours."]}}